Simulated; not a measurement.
{"formula": "HfTiO4", "space_group": "P2/c", "property": "orbital make-up of the electronic states", "method": {"name": "r²SCAN, with Löwdin's projections of the states", "program": "our DFT code", "known_error": "In our tests on 61 crystals, our DFT code and VASP agreed within 0.05 eV on a centre and 1 point on a share nine times in ten, but another choice of orbitals often changes a share by 10 to 60% of itself, and typically moves a centre by 0.1 eV, or by 0.3 for an early metal's d and 0.7 for a metal's p."}, "notes": ["Our DFT code projects the states on free atoms' orbitals, made orthogonal by Löwdin's method, and our own script averages over energy, so counts and shares are approximate.", "A shell's centre is the mean energy of the middle 80% of its filled states, over all its element's atoms, and its marks are the means around their 10% and 90% points. Its count includes its share of the bonds, so a formally empty shell has one too.", "What a shell has below the lowest energy that is counted, as in the 2s bands of N, O and F, is left out, so its count can be short.", "Energies are from the valence-band top, and states are counted down to −12 eV. A shell may have gaps between its marks, so its centre is a mean and needn't be a level. Weight in a distant band can pull a mark far out, and the centre too.", "The shares of the highest filled and the lowest empty state are means over any states that are degenerate with them. Those within 0.3 eV can differ, since a flatter band nearby can outweigh that state.", "The rest of the states lies in shells that aren't named, such as most elements' outer s, or in no orbital, as between the atoms. Most metals' empty p shells aren't projected on, so their neighbours' counts and shares take in part of that weight.", "These states are calculated without spin–orbit coupling, which would split Hf 5d.", "The remaining notes are on the crystal's structure and ground state.", "In a wide-gap oxide of Ti, V, Nb, Ta, Mo or W, the gap in r²SCAN is typically 0 to 15% below the measured edge of absorption, by our tests."], "values": {"filled_shells": {"Hf 5d": {"electrons_per_atom": 1.6, "centre_eV": -3.4, "lower_mark_eV": -4.8, "upper_mark_eV": -1.1}, "Ti 3d": {"electrons_per_atom": 1.9, "centre_eV": -3.15, "lower_mark_eV": -4.7, "upper_mark_eV": -1.1}, "O 2p": {"electrons_per_atom": 4.9, "centre_eV": -2.39, "lower_mark_eV": -4.5, "upper_mark_eV": -0.5}}, "shares_within_0.3_eV_of_the_valence_band_top_percent": {"O 2p": 94, "Ti 3d": 2, "Hf 5d": 1, "the rest": 2}, "shares_within_0.3_eV_of_the_conduction_band_bottom_percent": {"Ti 3d": 84, "O 2p": 8, "Hf 5d": 6, "the rest": 2}, "shares_of_the_highest_filled_state_percent": {"O 2p": 97, "Ti 3d": 1, "the rest": 2}, "shares_of_the_lowest_empty_state_percent": {"Ti 3d": 83, "Hf 5d": 11, "O 2p": 4, "the rest": 1}}, "structure": {"cell": {"a": 4.884, "b": 5.162, "c": 5.021, "beta": 97.01}, "sites": [["Hf", "2e", 0, 0.2369, 0.25], ["Ti", "2f", 0.5, 0.697, 0.25], ["O", "4g", 0.2377, 0.0763, 0.5902], ["O", "4g", 0.2544, 0.4356, 0.9942]], "relaxed_in": "r²SCAN", "starting_structure": "a calculated one from the Alexandria database"}, "ground_state": {"method": "r²SCAN", "program": "our DFT code", "energy_above_hull_meV_per_atom": 17, "magnetic_order": "none"}, "run_times": {"this_property": ["Our DFT code, r²SCAN single point with density of states (12 atoms, 5×5×5 k-mesh, 1,452-point k-mesh for the density of states): 12 s on 16 vCPUs (AMD EPYC)."]}}